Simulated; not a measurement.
{"formula": "HgGa2Se4", "space_group": "I-4", "property": "band gap under pressure", "method": {"name": "r²SCAN+rVV10, from cells of slightly less and more volume with the shape and atoms relaxed, at 0 K", "program": "dft", "known_error": "In our tests of r²SCAN on nine mostly stiff crystals without moments, the gap's dE/d ln V was on average 1.0 eV from the measured one and its dE/dP 7 meV per GPa, though a soft crystal's error per GPa can be many times that."}, "notes": ["The slopes leave out spin–orbit coupling, which can change them.", "The remaining notes are on the crystal's structure and ground state.", "The gap in r²SCAN+rVV10 is typically 20 to 30% too narrow, by our tests.", "With spin–orbit coupling a gap in r²SCAN+rVV10 is usually too narrow, so it needn't be nearer the real one than the gap without."], "values": {"gap_slope_with_pressure_meV_per_GPa": 44.6, "gap_slope_with_log_volume_eV": -1.84, "least_direct_gap_slope_with_log_volume_eV": -1.84, "hydrostatic_bulk_modulus_GPa": 41.4}, "measured": ["The measured bulk modulus is 39 ± 2 GPa, at room temperature, by x-ray diffraction under pressure, on a powder (Gomis et al., Journal of Applied Physics, 2013).", "A bulk modulus that is fitted to volumes under pressure depends on how fast the fit lets it rise with pressure, and can be off by several per cent. At room temperature it also tends to lie below its value at 0 K.", "Measured: bulk modulus 39 GPa (powder, high-pressure XRD to 13.2 GPa in methanol-ethanol)."], "structure": {"cell": {"a": 5.756, "c": 10.782}, "sites": [["Hg", "2a", 0, 0, 0], ["Ga", "2b", 0, 0, 0.5], ["Ga", "2c", 0, 0.5, 0.25], ["Se", "8g", 0.2227, 0.24, 0.64]], "relaxed_in": "r²SCAN+rVV10", "starting_structure": "a calculated one from the Materials Project"}, "ground_state": {"method": "r²SCAN+rVV10", "program": "dft", "energy_above_hull_meV_per_atom": 0, "band_gap_eV": 1.41, "band_gap_with_spin_orbit_eV": 1.29, "magnetic_order": "none"}, "notes_on_the_results": {"notes": ["With 2% less and more volume (steps of 0.02 in ln V), and the shape and atoms relaxed, the pressure changes by +0.87 and −0.79 GPa, which is a bulk modulus of 41.4 GPa. Each 1% of volume changes a by 0.38% and c by 0.24%.", "The r²SCAN+rVV10 gap changes by +36 meV when squeezed and by −38 meV when stretched, so dE/d ln V is −1.84 eV and dE/dP is 44.6 meV per GPa.", "The gap stays direct, so the least direct gap has nearly the same slope."]}, "run_times": {"this_property": ["r²SCAN+rVV10 relaxation in a fixed cell, 5 runs (7 atoms, 245 k-points): from 9 s (2 steps) to 18 s (4 steps) on 16 vCPUs (AMD EPYC), summing to 60 s.", "r²SCAN+rVV10 single point with band energies, 3 runs (7 atoms, 4×4×4 k-mesh, bands at 44 k-points): 16 to 17 s each on 4 vCPUs (AMD EPYC), summing to 50 s.", "Together these used 19 vCPU-minutes."]}}